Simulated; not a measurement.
{"formula": "Sc3Sn7", "space_group": "Cmmm", "property": "optical response and colour of a metal", "method": {"name": "r²SCAN", "program": "dft", "known_error": "In our tests on 21 metals, its reflectance near 633 nm missed the measured one by 4 percentage points in the median, but by 19 to 28 in copper, TiN and AuAl₂, and in an earlier test by 38 in VN."}, "notes": ["The spectrum is that of independent particles, without local fields or spin–orbit coupling. The free electrons' damping isn't calculated, but taken as 0.1 eV. The transitions between bands are smeared by 0.1 eV, and their lifetimes, which would smooth peaks and dips, are left out.", "A reflectance is a flat surface's at normal incidence, and the colour is that of its mirror reflection in daylight. They and ε are means over polarisations. The film is free-standing and has that mean ε, and the sunlight is AM1.5G. The sphere is far smaller than the wavelength, and a value for a range is a mean over photon energy.", "The lowest plasmon is taken as the first energy at which ε₁ rises through zero with an ε₂ under 2, or under 5 if that zero is sharp. The strongest peak of energy loss can lie far higher. Over 8 eV ε₁ often grazes zero, so the plasmon can be many eV wide, and another zero could have counted. Its energy hasn't been tested against measurement.", "The remaining notes are on the crystal's structure and ground state.", "r²SCAN puts grey tin, the reference for Sn, about 0.1 eV per atom too far below white tin, the metal (against the real difference in Mehl et al., arXiv:2010.07168). So a metal's formation energy can be about 0.1 eV too high for each Sn atom, as our fit to measured intermetallics also finds, with a wide scatter. That changes its energy above the hull only where elemental Sn is a competing phase."], "structure": {"cell": {"a": 4.297, "b": 25.705, "c": 4.299}, "sites": [["Sc", "2a", 0, 0, 0], ["Sc", "4j", 0, 0.3106, 0.5], ["Sn", "2c", 0.5, 0, 0.5], ["Sn", "4i", 0, 0.211, 0], ["Sn", "4i", 0, 0.4019, 0], ["Sn", "4j", 0, 0.098, 0.5]], "relaxed_in": "r²SCAN", "starting_structure": "a calculated one, made by putting other elements into a structure from the Materials Project or the Crystallography Open Database and relaxing it with the learned potential PET-OMat"}, "values": {"unscreened_plasma_energy_of_free_electrons_eV": 3.98, "least_unscreened_plasma_energy_over_polarisations_eV": 2.86, "polarisation_of_plasmon_and_onset": "along a", "lowest_plasmon_eV": 14.23, "interband_onset_eV": null, "reflectance_percent": {"450 nm": 66, "550 nm": 65, "633 nm": 66, "650 nm": 66}, "permittivity_at_633_nm": {"ε1": -9.7, "ε2": 29}, "interband_ε2": {"0.5 eV": 97, "0.75 eV": 69, "1 eV": 59, "1.25 eV": 50, "1.5 eV": 42, "2 eV": 28, "3 eV": 16, "5 eV": 8.8}, "plasmonic_quality_−ε1/ε2_at_633_nm": 0.34, "colour_CIELAB": {"L*": 84, "a*": 1, "b*": 0, "C*": 1}, "sunlight_absorbed_by_an_opaque_piece_percent": 31, "daylight_through_a_10_nm_film_percent": 15, "width_of_hyperbolic_range_eV": 0.0, "absorption_of_a_small_sphere_in_water_um2_per_um3": {"400 to 700 nm": 11, "700 to 1350 nm": 3.1}, "mean_interband_ε2_from_800_to_2500_nm": 60}, "ground_state": {"method": "r²SCAN", "program": "dft", "energy_above_hull_meV_per_atom": 44, "magnetic_order": "none"}, "notes_on_the_results": {"notes": ["The free electrons' plasma energy is 3.98 eV (4.5 along a, 2.9 along b and 4.4 along c). The plasmon is given for light polarised along a, where the crystal conducts best. With the transitions between bands, the lowest plasmon lies at 14.23 eV, where that polarisation's ε₁ rises through zero and ε₂, with the free electrons' part, is 0.13.", "For light polarised along a, the ε₂ of the transitions between bands is already over 1 at 0.3 eV, the lowest energy that is looked at, so no onset is given. A clear window, in which it stays under 1 just above the plasmon, is looked for only where the plasmon lies under 5 eV.", "At 633 nm, depending on the polarisation, it reflects 67% along a, 66% along b and 65% along c, a contrast of 3 points by the unrounded values.", "The absorption of a small sphere of it in water has no strong, clear peak between 0.5 and 5 eV, but rises to 51 μm² per μm³ by 5 eV. The sphere's plasmon needs ε₁ near −3.5 and a small ε₂.", "From 0.50 eV to 1.21 eV, ε₁ is negative for one polarisation and positive for another. But to count as hyperbolic it has to be larger in size than ε₂ in both, and no such range is 0.05 eV wide. Within that stretch it comes nearest at 0.83 eV, where ε is −29 + 68i along a, 9.1 + 66i along b and −18 + 72i along c."]}, "run_times": {"this_property": ["r²SCAN single point with independent-particle optics (10 atoms, 240 k-points, 148 bands, k·p interpolation between the k-points): 1.7 min on 4 vCPUs (AMD EPYC 9R45)."]}}